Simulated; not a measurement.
{"material": "In(101) on Mo-ended Mo₃Si(110) (A15 structure)", "family": "metal films on silicides and a germanide", "design": {"metal": "In(101)", "substrate": "Mo3Si(110):Mo"}, "interface": "In(101) on Mo-ended Mo₃Si(110) (A15 structure)", "metal_structure": "body-centred tetragonal", "model": "A clean film on a clean face, at 0 K. It is strained to a common cell with at least six of its atoms to a layer, and never to a smaller one or a multiple of that, even where the two lattices match, so it usually meets the face at many different sites. The work of adhesion is the work to part them, or twice the metal's surface energy if that is less. The contact angle follows from it by the Young–Dupré equation.", "method": "r²SCAN+rVV10 with PAW at 450 eV, in the DFT code. The learned potential PET-MAD searched for the face's reconstruction and the film's placing, and DFT relaxed the lowest that it found, with the ceramic's lower half held and the film's outer layers rigid. There is no dipole correction. Each material's crystal and surface energy, and an insulator's band edges, were calculated once beforehand, and aren't among this design's timed runs.", "check_against_measurements": {"summary": "No measurement of wetting was found for these crystals, so the values are unchecked. On insulating oxides and halides, the same method's changes were 0.73 J/m² off, against 0.84 for predicting none.", "properties": {}}, "warnings": ["This face's ending names its highest atoms, or an ionic crystal's highest cation, which needn't make up its whole outer plane."], "caution": "Some of these results are doubtful; see the notes after them.", "work_of_adhesion_J_per_m2": 1.03, "work_to_part_J_per_m2": 3.25, "work_to_part_before_sides_relax_J_per_m2": 3.74, "work_to_part_by_PET_MAD_J_per_m2": 2.84, "given_back_as_sides_relax_J_per_m2": {"film": 0.39, "ceramic": 0.1}, "contact_angle_degrees": 0, "metal_surface_energy_J_per_m2": 0.52, "ceramic_surface_energy_mean_of_both_faces_J_per_m2": 3.19, "first_layer_above_highest_ceramic_atom_angstrom": 1.85, "first_layer_to_nearest_ceramic_atom": {"In–Mo": {"least_angstrom": 2.8, "mean_angstrom": 2.88, "film_atoms": 11, "film_atoms_near_the_least": 11, "near_means_within_angstrom": 0.35}, "In–Si": {"least_angstrom": 4.45, "mean_angstrom": 4.87, "film_atoms": 11, "film_atoms_near_the_least": 6, "near_means_within_angstrom": 0.35}}, "in_the_top_angstrom_of_a_cell_of_the_bare_face": "4 Mo", "area_angstrom2": 100.8, "film_principal_strains": [-0.0018, -0.0337], "angle_as_laid_between_film_shortest_in_plane_bond_and_face_shortest_repeat_degrees": 11.4, "k_mesh": [3, 2, 1], "crystals": ["Mo₃Si is indexed in Pm-3n, with a = 4.874 Å, as DFT relaxed it. It started from the Crystallography Open Database's entry 1539541, which PET-MAD relaxed first."], "structure_relaxed_by_PET_MAD": {"cell_angstrom": [[6.893, -4.874, 0.0], [6.893, 9.748, 0.0], [0.0, 0.0, 30.691]], "elements": ["Mo", "Mo", "Mo", "Mo", "Mo", "Mo", "Mo", "Mo", "Mo", "Mo", "Mo", "Mo", "Mo", "Mo", "Mo", "Mo", "Mo", "Mo", "Si", "Si", "Si", "Si", "Si", "Si", "Mo", "Mo", "Mo", "Mo", "Mo", "Mo", "Mo", "Mo", "Mo", "Mo", "Mo", "Mo", "Mo", "Mo", "Mo", "Mo", "Mo", "Mo", "Si", "Si", "Si", "Si", "Si", "Si", "Mo", "Mo", "Mo", "Mo", "Mo", "Mo", "Mo", "Mo", "Mo", "Mo", "Mo", "Mo", "Mo", "Mo", "Mo", "Mo", "Mo", "Mo", "Si", "Si", "Si", "Si", "Si", "Si", "In", "In", "In", "In", "In", "In", "In", "In", "In", "In", "In", "In", "In", "In", "In", "In", "In", "In", "In", "In", "In", "In", "In", "In", "In", "In", "In", "In", "In", "In", "In", "In", "In", "In", "In", "In", "In", "In", "In", "In", "In", "In", "In", "In"], "positions_angstrom": [[4.106, 2.416, 14.723], [11.0, 2.434, 14.732], [4.07, -2.441, 14.717], [6.225, 4.872, 14.744], [13.104, 4.853, 14.755], [6.211, 0.008, 14.774], [8.607, -1.222, 13.818], [8.615, 3.65, 13.797], [8.615, 8.528, 13.782], [1.714, 1.212, 13.812], [8.617, 1.212, 13.806], [8.617, 6.085, 13.777], [5.996, 2.435, 13.116], [5.992, 7.306, 13.117], [5.985, -2.44, 13.124], [4.349, 4.869, 13.123], [11.245, 4.866, 13.12], [4.352, -0.001, 13.129], [6.877, 4.872, 12.172], [13.77, 4.876, 12.178], [6.877, -0.002, 12.189], [3.456, 2.437, 12.174], [10.355, 2.434, 12.172], [3.463, -2.437, 12.158], [7.748, -2.436, 11.334], [7.748, 2.434, 11.327], [7.744, 7.31, 11.32], [9.479, -0.004, 11.332], [9.485, 4.87, 11.32], [2.59, 0.002, 11.327], [5.17, 3.654, 10.477], [12.064, 3.653, 10.476], [5.173, -1.218, 10.478], [5.171, 1.217, 10.481], [5.169, 6.09, 10.477], [5.173, -3.658, 10.478], [2.585, 2.437, 9.588], [9.478, 2.437, 9.588], [9.478, 7.311, 9.588], [7.755, 0.0, 9.588], [7.755, 4.874, 9.588], [0.862, 0.0, 9.588], [10.339, 0.0, 8.712], [10.339, 4.874, 8.712], [3.446, 0.0, 8.712], [6.894, -2.437, 8.712], [6.894, 2.437, 8.712], [6.894, 7.311, 8.712], [4.4, 2.437, 7.866], [11.294, 2.437, 7.866], [4.4, -2.437, 7.866], [5.939, 4.874, 7.866], [12.832, 4.874, 7.866], [5.939, 0.0, 7.866], [8.616, -1.219, 7.016], [8.616, 3.656, 7.016], [1.723, -1.219, 7.016], [1.724, 1.218, 7.016], [8.616, 1.218, 7.016], [8.616, 6.092, 7.016], [6.116, 2.436, 6.063], [6.116, 7.31, 6.063], [6.116, -2.438, 6.063], [4.223, 4.874, 6.063], [11.116, 4.874, 6.063], [4.223, -0.0, 6.063], [6.809, 4.874, 5.5], [13.702, 4.874, 5.5], [6.809, -0.001, 5.5], [3.53, 2.437, 5.5], [10.423, 2.437, 5.5], [3.53, -2.437, 5.5], [20.67, 7.32, 15.988], [17.24, 4.844, 15.986], [13.869, 2.432, 15.948], [17.269, 9.747, 15.979], [16.337, 7.305, 17.211], [13.025, 4.787, 17.637], [10.322, 4.874, 15.956], [16.444, 12.17, 17.378], [20.573, 2.42, 15.996], [16.529, 2.424, 17.472], [13.109, 0.072, 17.606], [17.574, 4.965, 19.472], [14.73, 3.818, 19.881], [11.549, 1.232, 19.796], [15.59, 9.812, 19.538], [14.811, 6.896, 19.73], [10.906, 4.156, 19.686], [14.332, 12.551, 19.573], [13.167, 9.75, 17.723], [11.814, 7.085, 19.774], [15.218, 0.856, 19.747], [18.202, 7.861, 19.784], [19.235, 6.283, 22.492], [16.729, 4.068, 22.492], [14.222, 1.852, 22.492], [18.609, 9.385, 22.492], [16.102, 7.17, 22.492], [13.596, 4.954, 22.492], [11.089, 2.739, 22.492], [15.476, 10.271, 22.492], [12.969, 8.056, 22.492], [10.462, 5.84, 22.492], [21.742, 8.499, 22.492], [17.8, 7.57, 25.191], [15.293, 5.354, 25.191], [12.786, 3.139, 25.191], [17.173, 10.671, 25.191], [14.666, 8.456, 25.191], [12.16, 6.24, 25.191], [9.653, 4.025, 25.191], [14.04, 11.558, 25.191], [18.426, 4.468, 25.191], [15.92, 2.252, 25.191], [20.306, 9.785, 25.191]]}, "structure_relaxed_by_DFT": {"cell_angstrom": [[6.893, -4.874, 0.0], [6.893, 9.748, 0.0], [0.0, 0.0, 30.691]], "elements": ["Mo", "Mo", "Mo", "Mo", "Mo", "Mo", "Mo", "Mo", "Mo", "Mo", "Mo", "Mo", "Mo", "Mo", "Mo", "Mo", "Mo", "Mo", "Si", "Si", "Si", "Si", "Si", "Si", "Mo", "Mo", "Mo", "Mo", "Mo", "Mo", "Mo", "Mo", "Mo", "Mo", "Mo", "Mo", "Mo", "Mo", "Mo", "Mo", "Mo", "Mo", "Si", "Si", "Si", "Si", "Si", "Si", "Mo", "Mo", "Mo", "Mo", "Mo", "Mo", "Mo", "Mo", "Mo", "Mo", "Mo", "Mo", "Mo", "Mo", "Mo", "Mo", "Mo", "Mo", "Si", "Si", "Si", "Si", "Si", "Si", "In", "In", "In", "In", "In", "In", "In", "In", "In", "In", "In", "In", "In", "In", "In", "In", "In", "In", "In", "In", "In", "In", "In", "In", "In", "In", "In", "In", "In", "In", "In", "In", "In", "In", "In", "In", "In", "In", "In", "In", "In", "In", "In", "In"], "positions_angstrom": [[4.2, 2.438, 14.71], [11.06, 2.444, 14.707], [4.169, -2.43, 14.714], [6.155, 4.869, 14.716], [13.039, 4.872, 14.72], [6.153, 0.008, 14.754], [8.605, -1.219, 13.778], [8.613, 3.656, 13.754], [8.615, 8.536, 13.763], [1.717, 1.223, 13.771], [8.608, 1.22, 13.762], [8.616, 6.096, 13.741], [5.992, 2.438, 13.081], [5.984, 7.313, 13.082], [5.981, -2.436, 13.091], [4.346, 4.878, 13.087], [11.244, 4.876, 13.082], [4.348, 0.008, 13.108], [6.875, 4.876, 12.148], [13.772, 4.877, 12.154], [6.872, -0.002, 12.165], [3.456, 2.44, 12.161], [10.354, 2.439, 12.149], [3.464, -2.432, 12.152], [7.738, -2.434, 11.296], [7.738, 2.438, 11.289], [7.736, 7.314, 11.288], [9.488, -0.002, 11.296], [9.493, 4.874, 11.29], [2.601, 0.002, 11.299], [5.166, 3.656, 10.461], [12.061, 3.657, 10.456], [5.169, -1.215, 10.462], [5.167, 1.219, 10.464], [5.167, 6.092, 10.457], [5.169, -3.656, 10.46], [2.585, 2.437, 9.588], [9.478, 2.437, 9.588], [9.478, 7.311, 9.588], [7.755, 0.0, 9.588], [7.755, 4.874, 9.588], [0.862, 0.0, 9.588], [10.339, 0.0, 8.712], [10.339, 4.874, 8.712], [3.446, 0.0, 8.712], [6.894, -2.437, 8.712], [6.894, 2.437, 8.712], [6.894, 7.311, 8.712], [4.4, 2.437, 7.866], [11.294, 2.437, 7.866], [4.4, -2.437, 7.866], [5.939, 4.874, 7.866], [12.832, 4.874, 7.866], [5.939, 0.0, 7.866], [8.616, -1.219, 7.016], [8.616, 3.656, 7.016], [1.723, -1.219, 7.016], [1.724, 1.218, 7.016], [8.616, 1.218, 7.016], [8.616, 6.092, 7.016], [6.116, 2.436, 6.063], [6.116, 7.31, 6.063], [6.116, -2.438, 6.063], [4.223, 4.874, 6.063], [11.116, 4.874, 6.063], [4.223, 0.0, 6.063], [6.809, 4.874, 5.5], [13.702, 4.874, 5.5], [6.809, -0.001, 5.5], [3.53, 2.437, 5.5], [10.423, 2.437, 5.5], [3.53, -2.437, 5.5], [20.766, 7.316, 15.934], [17.208, 4.865, 15.937], [13.867, 2.444, 15.883], [17.207, 9.767, 15.9], [16.434, 7.347, 17.23], [12.934, 4.822, 17.557], [10.251, 4.883, 15.881], [16.612, 12.171, 17.41], [20.688, 2.427, 15.933], [16.496, 2.418, 17.446], [13.141, 0.045, 17.545], [17.375, 5.012, 19.348], [14.62, 3.702, 19.752], [11.67, 1.312, 19.755], [15.761, 9.686, 19.39], [14.754, 6.823, 19.651], [10.915, 4.26, 19.656], [14.381, 12.353, 19.401], [13.123, 9.761, 17.706], [11.801, 7.229, 19.69], [15.132, 0.723, 19.687], [18.332, 7.833, 19.758], [19.241, 6.277, 22.403], [16.734, 4.062, 22.403], [14.228, 1.846, 22.403], [18.614, 9.379, 22.403], [16.108, 7.163, 22.403], [13.601, 4.948, 22.403], [11.094, 2.732, 22.403], [15.481, 10.265, 22.403], [12.974, 8.05, 22.403], [10.468, 5.834, 22.403], [21.747, 8.493, 22.403], [17.805, 7.563, 25.102], [15.298, 5.348, 25.102], [12.792, 3.132, 25.102], [17.178, 10.665, 25.102], [14.672, 8.45, 25.102], [12.165, 6.234, 25.102], [9.659, 4.019, 25.102], [14.045, 11.551, 25.102], [18.432, 4.462, 25.102], [15.925, 2.246, 25.102], [20.311, 9.779, 25.102]]}, "work_of_adhesion_is_capped": "The calculated work to part is larger than the metal's own work of cohesion, so the work of adhesion is the latter. The work to part is the interface's, and a margin of under about 0.1 J/m² doesn't settle which would break first.", "notes_on_the_results": {"warnings": ["The first layer's atoms have moved sideways against one another by 1.3 Å in rms, so that layer has turned or rearranged under the rest of the film, and the results are for that structure. In PET-MAD this placing takes 2.84 J/m² to part, against a median of 2.82 for all 16.", "Relaxed from where they part, the two sides would give 3.34 J/m². The work to part is less, since a side lies lower when it's relaxed as it was first made.", "In every placing that PET-MAD tried, some atom left its layer, so this interface is not abrupt."]}, "run_times": ["search of a film's placings with PET-MAD (116 atoms): 205 s on 16 vCPUs (AMD EPYC).", "r²SCAN+rVV10 relaxation of a slab, 6 runs (44 to 116 atoms): 26 to 657 s each on 16 vCPUs (AMD EPYC)."]}